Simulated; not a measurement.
{"material": "amorphous Si₅₀C₃₆N₁₄ at 2.302 g/cm³", "nominal_atomic_percent": {"C": 36.0, "N": 14.0, "Si": 50.0}, "how_its_cells_were_made": "Learned potentials (NEPs) cooled 6 melts of about 100 atoms (starting temperature 3300 to 4000 K) at 29 to 560 K/ps, at the stated density. Of several coolings of each, the amorphous one of lowest energy was annealed by the learned potential PET-MAD. The amorphous ones were 6 from the NEP fitted to PBEsol. VASP, in r²SCAN+rVV10 without spin, then relaxed each glass's atoms at 0 K. Springs hindered gas molecules from forming while it was hot. The density is an input. So fast a quench leaves far more dangling bonds than a real film has, and the composition may really crystallise or unmix.", "cell": "Number 5 of 5. One cell's values scatter about the glass's.", "atoms_in_the_cell": {"C": 36, "N": 14, "Si": 50}, "structure": {"method": "A learned potential's quench, last relaxed in r²SCAN+rVV10 by our DFT code.", "cubic_cell_side_angstrom": 11.361, "positions_angstrom": {"C": [[7.61, 9.35, 1.49], [8.5, 0.53, 6.02], [0.48, 4.81, 3.16], [1.97, 6.95, 7.33], [11.03, 3.29, 11.28], [2.18, 3.92, 0.68], [9.13, 5.33, 9.77], [4.36, 0.46, 2.76], [9.52, 7.91, 11.08], [2.42, 6.76, 1.49], [5.04, 7.11, 11.18], [1.08, 7.3, 4.41], [3.64, 5.6, 3.44], [1.81, 4.37, 5.8], [10.0, 0.38, 11.26], [2.35, 9.77, 6.16], [1.57, 4.21, 8.85], [6.49, 10.22, 4.19], [11.25, 1.81, 4.73], [5.71, 7.3, 5.35], [0.89, 1.55, 2.01], [9.5, 11.02, 3.0], [4.04, 8.92, 8.64], [8.44, 9.05, 5.96], [9.35, 3.34, 6.62], [8.21, 2.55, 9.63], [4.88, 1.89, 10.54], [6.38, 10.4, 7.19], [0.76, 6.36, 10.3], [0.57, 10.96, 8.74], [10.35, 6.35, 5.82], [8.78, 10.43, 9.14], [6.36, 2.32, 7.76], [4.93, 4.26, 5.75], [7.5, 5.25, 7.29], [5.32, 10.19, 10.33]], "N": [[7.41, 0.57, 0.3], [2.7, 2.83, 3.84], [4.71, 4.39, 0.82], [6.23, 4.69, 9.78], [2.84, 8.79, 0.1], [7.08, 7.63, 9.29], [9.95, 7.73, 2.83], [0.51, 10.12, 3.63], [9.78, 7.78, 8.44], [3.54, 2.41, 7.55], [11.16, 9.19, 6.29], [5.1, 11.02, 1.72], [5.41, 1.3, 5.56], [4.86, 8.25, 2.54]], "Si": [[1.61, 5.98, 8.73], [3.8, 1.26, 8.94], [8.39, 10.58, 4.59], [9.44, 3.72, 10.41], [1.47, 7.64, 0.19], [11.28, 0.54, 3.39], [8.57, 8.56, 9.53], [1.85, 0.34, 9.87], [8.47, 0.77, 10.29], [6.69, 0.81, 6.63], [1.04, 6.16, 5.97], [6.06, 9.64, 2.42], [2.99, 1.69, 2.47], [3.3, 5.14, 1.54], [4.75, 7.09, 3.82], [8.57, 10.98, 1.27], [10.99, 9.03, 0.28], [0.21, 1.38, 0.21], [10.29, 6.72, 9.84], [6.0, 5.62, 6.14], [5.04, 10.53, 8.46], [0.62, 3.5, 1.67], [4.99, 2.68, 6.58], [9.21, 5.08, 6.51], [10.56, 10.55, 9.87], [9.84, 1.85, 5.8], [9.9, 8.07, 6.66], [5.38, 5.43, 11.05], [8.28, 10.41, 7.31], [3.92, 7.82, 1.07], [3.45, 4.25, 4.68], [3.8, 2.84, 0.52], [7.48, 5.84, 9.06], [2.89, 8.49, 7.29], [6.3, 2.86, 9.61], [3.4, 9.85, 10.24], [1.05, 9.11, 4.97], [5.22, 0.24, 4.27], [1.88, 6.26, 3.16], [2.28, 3.56, 7.41], [1.03, 3.29, 4.44], [6.55, 9.01, 5.71], [10.78, 6.52, 3.89], [5.51, 8.31, 9.88], [1.08, 4.39, 10.6], [8.83, 8.08, 1.4], [7.94, 3.28, 7.74], [0.89, 10.12, 7.23], [10.58, 9.46, 2.66], [5.7, 0.21, 0.14]]}}, "density": {"method": "It's an input.", "g_per_cm3": 2.3}, "pressure": {"method": "The static pressure at that density, in r²SCAN+rVV10 by our DFT code.", "known_error": "It was within 1.5 GPa of VASP's in 19 films. It depends on the quench, and isn't a prediction of a deposited film's stress.", "gpa": -8.1}, "thermal_conductivity": {"method": "Calculated by the harmonic theory of Allen and Feldman, in r²SCAN+rVV10 without spin, by our plane-wave PAW DFT code. That relaxed the cell's atoms again at its volume, to 0.003 eV/Å, and found its force constants by perturbation theory, at 500 eV and the k-point (¼, ¼, ¼). They were interpolated to 4×4×4 wavevectors, with the long-ranged forces of the Born charges. A mode's diffusivity sums its couplings to the others by the heat flux, and we gave that sum's delta function a Gaussian's standard deviation of 1.6 meV, which is four spacings of the lower half of the modes. The modes have Bose–Einstein statistics, and the structure is frozen at every temperature. Anharmonicity, the long free paths of sound waves, any electrons' heat and a film's interfaces are left out.", "known_error": "It failed its check, and can read far too low. For 17 films of silicon nitride, silicon and carbon at room temperature, it gave a median 0.7 of the measured value, and 0.4 to 1.0 for eight in ten. It told them apart no better than one constant does. Hydrogenated silicon came out at a third of the measured value, and a bulk diamond-like carbon at under a tenth. Three carbon films read 0.8 to 1.5 at room temperature, and 0.4 to 0.9 at 100 K.", "cautions": ["Some of these results are doubtful; see the notes after them."], "at_300_k_w_per_m_k": 1.09, "along_x_y_and_z_at_300_k_w_per_m_k": [1.01, 1.12, 1.15], "by_temperature_w_per_m_k": {"100 K": 0.458, "150 K": 0.706, "200 K": 0.883, "250 K": 1.01, "300 K": 1.09, "400 K": 1.2, "500 K": 1.26, "600 K": 1.3}, "notes_on_the_results": {"cautions": ["In this cell, halving or doubling the Gaussian changes the value at 100 K by 22%."]}}, "dielectric_response": {"method": "Perturbation theory in r²SCAN+rVV10 by our DFT code, on a shifted 2×2×2 mesh, with the ions' part from the harmonic modes at Γ. One soft mode can dominate that part in a cell.", "known_error": "These weren't checked against measurements, and defect levels in a quenched cell's gap can inflate them. In 16 cells the electronic constant was a median 7% above that of a method in VASP, and the static one 11%.", "electronic_dielectric_constant": 6.29, "static_dielectric_constant": 9.53, "mean_born_charges_e": {"C": -2.5, "N": -2.77, "Si": 2.58}}, "notes_on_the_results": {"remarks": ["At this density 1 of the 6 melts ended with a large hole, or with no network that runs through the cell in all three directions, and is left out.", "The cells that count have small voids, as 4% of their volume lies over 2.5 Å from any atom."]}, "run_times": ["r²SCAN+rVV10 relaxation, perturbation theory with a field and Allen–Feldman sums in our DFT code (100 atoms): 758 s on 16 vCPUs (AMD EPYC)."]}